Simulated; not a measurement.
{"formula": "La2ScRh4Sn3", "space_group": "P-4m2", "property": "relaxed structure and formation energy", "method": {"name": "r²SCAN", "program": "dft", "known_error": "On alloys and other crystals with few anions or none in our tests, it missed measured formation enthalpies by 0.05 eV per atom and volumes by 1.5% on average. Its competing phases and elements may have used any of our builds. Put on one zero, their energies agreed within 0.13 meV per atom in nine of ten, but about one magnetic run in fifty ended in another state."}, "notes": ["A learned potential took the relaxation's first steps, and DFT finished it. No distortion of lower symmetry was looked for, except any that an order of spins or orbitals brings, so the crystal may be unstable against one.", "The values with spin–orbit coupling rest on a further run, with no atom moved. All the others leave it out.", "The hull is built from a list of measured and predicted phases of these elements, in the same method. Most of those were relaxed by a learned potential and then loosely by DFT, which in a few left the potential's cell as it was.", "In our tests the cohesive energies of 22 transition metals missed by 0.4 eV per atom on average, and a compound carries its elements' errors in proportion.", "The states at the Fermi level are averaged over about 0.1 eV.", "A label such as Rh1 counts that element's sites, in the structure's order.", "Our list of phases has no other structure of this formula, so none was compared.", "r²SCAN puts grey tin, the reference for Sn, about 0.1 eV per atom too far below white tin, the metal (against the real difference in Mehl et al., arXiv:2010.07168). So a metal's formation energy can be about 0.1 eV too high for each Sn atom, as our fit to measured intermetallics also finds, with a wide scatter. That changes its energy above the hull only where elemental Sn is a competing phase."], "structure": {"cell": {"a": 4.396, "c": 11.256}, "sites": [["La", "2g", 0, 0.5, 0.2583], ["Sc", "1a", 0, 0, 0], ["Rh", "1c", 0.5, 0.5, 0.5], ["Rh", "1d", 0, 0, 0.5], ["Rh", "2g", 0, 0.5, 0.8607], ["Sn", "1b", 0.5, 0.5, 0], ["Sn", "2g", 0, 0.5, 0.6265]], "relaxed_in": "r²SCAN", "before_relaxation": {"source": "a calculated one from the Alexandria database", "space_group": "P-4m2", "cell": {"a": 4.404, "c": 11.363}, "sites": [["La", "2g", 0, 0.5, 0.2575], ["Sc", "1a", 0, 0, 0], ["Rh", "1c", 0.5, 0.5, 0.5], ["Rh", "1d", 0, 0, 0.5], ["Rh", "2g", 0, 0.5, 0.8602], ["Sn", "1b", 0.5, 0.5, 0], ["Sn", "2g", 0, 0.5, 0.6275]]}}, "values": {"formation_energy_eV_per_atom": -0.861, "energy_above_hull_meV_per_atom": 78, "cohesive_energy_eV_per_atom": 5.2, "band_gap_eV": 0.0, "states_at_fermi_level_per_eV_per_atom": 0.67, "unenhanced_sommerfeld_coefficient_mJ_per_K2_per_mol_of_atoms": 1.59, "density_g_per_cm3": 8.33, "volume_Å3_per_atom": 21.75, "magnetic_order": "none", "formation_energy_with_spin_orbit_eV_per_atom": -0.86, "band_gap_with_spin_orbit_eV": 0.0, "states_at_fermi_level_with_spin_orbit_per_eV_per_atom": 0.68, "dimensions_of_bonding": 3, "is_polar": false, "nearest_neighbours_Å": {"Rh–Sn": 2.62, "Sc–Rh": 2.7, "La–Sn": 3.37}, "neighbours": {"La": "6 Sn (4 at 3.37 and 2 at 3.64 Å), 8 Rh (4 at 3.38 and 4 at 3.50 Å) and 2 Sc at 3.64 Å [1 more Sn at 4.14 Å]", "Sc": "4 Rh at 2.70 Å, 4 Sn at 3.11 Å and 4 La at 3.64 Å [distorted cuboctahedron]", "Rh1 and Rh2": "4 Sn at 2.62 Å, 4 Rh at 3.11 Å and 4 La at 3.50 Å", "Rh3": "3 Sn (1 at 2.64 and 2 at 2.70 Å), 2 Sc at 2.70 Å and 4 La at 3.38 Å", "Sn1": "4 Rh at 2.70 Å, 4 Sc at 3.11 Å and 4 La at 3.64 Å [distorted cuboctahedron]", "Sn2": "5 Rh (4 at 2.62 and 1 at 2.64 Å) and 4 La at 3.37 Å"}, "lowest_mixture_of_other_formulas": [{"formula": "LaRhSn", "space_group": "P-62m", "share_of_atoms": 0.6, "formation_energy_eV_per_atom": -0.937, "structure_is_from": "the Materials Project"}, {"formula": "ScRh2Sn", "space_group": "I4/mmm", "share_of_atoms": 0.4, "formation_energy_eV_per_atom": -0.942, "structure_is_from": "OQMD"}], "energy_above_that_mixture_meV_per_atom": 78}, "notes_on_the_results": {"notes": ["The formation energy is relative to double hcp La, hcp Sc (ferromagnetic in r²SCAN, unlike the real metal; the moments lower that metal by about 40 meV per Sc atom), fcc Rh and grey Sn.", "No lower state came from starting with parallel or opposed spins."]}, "run_times": {"relaxation_and_ground_state": ["The learned potential PET-MAD, first guess at the structure, which DFT may not use (10 atoms): 13 s on 4 vCPUs (AMD EPYC).", "r²SCAN single point, 9 runs: from 10 s (10 atoms, 144 k-points, light settings) to 60 s (20 atoms, 72 k-points, spin-polarised, light settings) on 4 vCPUs, summing to 4.6 min.", "r²SCAN single point, 2 runs (20 atoms, 72 k-points, spin-polarised, light settings): 18 to 19 s each on 16 vCPUs (AMD EPYC).", "r²SCAN relaxation (10 atoms, 196 k-points, 6 steps): 35 s on 16 vCPUs (Intel Xeon).", "r²SCAN single point with band energies (10 atoms, 196 k-points, bands at 121 k-points): 11 s on 16 vCPUs (AMD EPYC).", "r²SCAN single point with density of states (10 atoms, 147 k-points, 1,176-point k-mesh for the density of states): 30 s on 16 vCPUs (Intel Xeon).", "r²SCAN+SOC single point with density of states (10 atoms, 147 k-points, 1,176-point k-mesh for the density of states): 51 s on 16 vCPUs (Intel Xeon).", "Together these used 63 vCPU-minutes."]}}